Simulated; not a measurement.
{"material": "amorphous SiO₂/largely crystalline HfO₂ with an oxide layer of 75% Y and 25% Mo", "family": "dipole layers between amorphous silica and largely crystalline hafnia", "design": {"dopant": "Y", "codopant": "Mo", "share": 25}, "added_cations_1e14_per_cm2": {"Mo": 1.81, "Y": 5.44}, "method": "Learned potentials made this structure. NEP89 quenched the two films, and PET-MAD relaxed them, and then, with every mass set to 25 u, melted the middle of the stack at 5000 K, held it at 3200 K for 4.5 ps, cooled it to 1400 K in 9 ps and then to 100 K, and relaxed it. r²SCAN at 500 eV (PAW, Γ point, dipole correction) then relaxed it for up to 12 steps, towards 0.12 eV/Å. Atoms tagged 0 stayed where the potentials put them, and those tagged 2 moved as one body. The undoped stacks' and crystalline oxides' values were calculated beforehand in the DFT code, with the same PAW files. A threshold shift is the vacuum step of a blank, which is the same stack with a layer of HfO₂, less this stack's.", "check_against_measurements": "This method missed its check: for six elements, differences between mean shifts were 0.32 V off, where 0.25 was allowed and predicting no change gives 0.44. That supports a large change's direction, and not its size. The other quantities are unchecked. No measured shift was compared for Mo. Measured with Y alone, in other stacks: −0.14 V for 0.1 nm of its oxide, and −0.22 V for 0.7 nm (Zheng et al., IEEE Transactions on Electron Devices, 2022).", "limits": "There is no silicon channel, gate metal or fixed charge, and the layer was put at the interface by hand. The potentials have no explicit long-range electrostatics. PET-MAD's energies favour large dipoles more than r²SCAN's do, so it probably exaggerates differences between layers. The slab's free faces can set its gap. The melt's height is fixed by an assumed volume for each oxide, which the added thickness mostly repeats.", "note": "This is one small glass. Its step scatters from glass to glass by 0.6 to 1.2 V, depending on the layer, so only the mean of many is a prediction. A state's shares are as the DFT code divides it among the atoms, and another division would give other shares.", "zero_of_the_shifts": "The blank only adds HfO₂ to HfO₂, which should shift nothing, yet its vacuum step lies 0.26 ± 0.05 V from that of the stack with no layer, for an unknown cause. So the zero of these shifts is unsure by about that much, and those from the blank were mostly more negative than the measured ones.", "threshold_shift_of_all_cells_V": {"mean": -0.419, "standard_error": 0.08, "cells": 128, "mean_from_the_stack_with_no_layer": -0.154}, "r2SCAN": {"vacuum_step_hafnia_less_silica_eV": -0.822, "slab_gap_eV": 2.559, "highest_filled_state_shares": {"O": 0.95, "Si": 0.03, "Hf": 0.0, "Mo": 0.0, "Y": 0.02}, "lowest_empty_state_shares": {"O": 0.4, "Si": 0.02, "Hf": 0.0, "Mo": 0.56, "Y": 0.02}, "threshold_shift_V": -1.033, "largest_force_left_eV_per_angstrom": 0.115, "dopants": {"Mo": {"effective_coordination_number": 3.85, "oxygen_bond_angstrom": 1.761, "share_of_its_oxygens_on_Si": 0.25, "share_of_its_oxygens_on_Hf": 0.12}, "Y": {"effective_coordination_number": 5.18, "oxygen_bond_angstrom": 2.256, "share_of_its_oxygens_on_Si": 0.61, "share_of_its_oxygens_on_Hf": 0.32}}, "Si_O_Si_bridges": 38, "oxygens_on_one_Si": 20, "O_O_bonds": 0}, "structure_from_the_learned_potentials": {"cell_angstrom": [10.5, 10.5, 30.0], "elements": "O O O O O O O O O O Si O O Si O Si O Si Si Si O O Si O Si Si O O O O O O O O O Si Si Si Si O O O O Si Si Si Si O O O O O O Si O Si Si Si O Si Si O O O Si O O O O O O O Hf O O Hf O O O Hf Hf O Hf O Hf Hf Hf Hf O Hf O O Hf O O O Hf Hf Hf O O O O O O O O O O O O Hf Hf O Hf Hf O O O Hf O O Hf O O O O O Hf O O O O O O Hf O O Hf O O O O Hf Mo O Y O O O O O Y O Y Mo Y O O O O O O O Y O Y", "tags": "00000010100110011001011100111000000101111111001101010010101110101011111111121122221111221121212211222221111222121122121111112121212212212211222211111111111111111111111", "positions_angstrom": [[5.554, 1.892, 6.392], [6.562, 4.452, 5.884], [10.26, 9.547, 7.83], [0.335, 1.472, 8.949], [4.855, 10.169, 7.757], [3.696, 0.195, 5.416], [0.119, 5.857, 14.42], [0.95, 10.071, 5.503], [2.513, 8.701, 11.944], [6.982, 8.707, 7.858], [5.445, 3.518, 6.687], [2.173, 6.317, 12.59], [4.676, 1.461, 11.316], [2.313, 3.588, 6.32], [0.058, 5.784, 8.095], [4.668, 6.401, 9.79], [9.668, 0.632, 12.428], [0.138, 5.9, 6.481], [1.889, 1.726, 8.552], [3.374, 7.362, 12.392], [4.656, 7.613, 8.662], [1.292, 7.227, 9.953], [5.127, 6.817, 14.802], [7.914, 3.911, 10.042], [2.177, 0.62, 5.876], [10.296, 10.442, 9.158], [2.316, 4.81, 14.965], [2.106, 1.431, 12.194], [0.038, 8.127, 12.2], [8.821, 9.131, 5.799], [3.919, 3.954, 6.229], [5.776, 3.847, 8.277], [0.394, 7.495, 6.131], [2.238, 0.575, 7.485], [6.264, 9.827, 5.616], [5.628, 0.126, 11.43], [7.304, 8.705, 6.244], [3.608, 2.192, 12.246], [0.449, 5.872, 9.65], [5.182, 5.272, 14.309], [8.934, 10.289, 10.036], [6.128, 5.793, 9.98], [4.41, 7.009, 11.255], [2.8, 3.928, 10.105], [7.601, 5.665, 6.327], [6.919, 4.729, 9.081], [8.438, 10.315, 11.606], [5.194, 9.895, 12.765], [7.612, 5.646, 7.949], [3.668, 5.136, 9.442], [9.173, 5.46, 5.88], [8.005, 9.082, 12.526], [2.057, 3.175, 7.868], [10.387, 9.056, 6.287], [0.927, 9.79, 10.169], [5.102, 0.3, 6.273], [1.055, 5.576, 15.787], [5.566, 8.991, 8.623], [1.307, 4.562, 10.184], [1.113, 8.433, 11.055], [9.361, 9.12, 16.19], [7.103, 7.134, 5.79], [0.572, 2.487, 14.259], [1.957, 2.213, 5.454], [8.77, 4.615, 11.289], [1.336, 4.87, 5.97], [5.667, 9.647, 10.106], [1.432, 7.099, 16.256], [3.217, 3.722, 11.703], [9.618, 5.83, 10.516], [2.798, 2.28, 9.798], [7.131, 0.781, 11.593], [4.052, 3.84, 15.179], [10.06, 7.376, 18.943], [8.206, 7.016, 20.842], [1.27, 7.149, 23.051], [4.741, 6.361, 20.614], [4.766, 1.765, 20.957], [8.269, 5.783, 24.527], [10.02, 4.484, 24.156], [4.772, 1.9, 23.054], [4.772, 5.78, 24.523], [10.057, 6.027, 20.419], [7.88, 9.927, 19.491], [9.937, 2.746, 20.481], [1.394, 8.267, 18.212], [6.518, 9.732, 24.153], [6.522, 4.487, 24.154], [3.402, 1.221, 18.585], [6.743, 5.364, 20.451], [6.518, 8.26, 22.761], [10.164, 2.037, 18.684], [1.269, 1.898, 23.056], [0.778, 4.414, 20.017], [1.268, 8.589, 24.576], [8.268, 0.53, 24.531], [4.718, 10.267, 17.696], [7.928, 8.035, 18.848], [10.018, 9.734, 24.154], [3.021, 3.009, 22.77], [10.02, 3.01, 22.768], [8.267, 8.589, 24.573], [4.773, 3.34, 24.581], [4.751, 9.867, 20.112], [1.322, 6.828, 21.013], [5.989, 8.746, 18.067], [7.009, 2.697, 14.361], [4.766, 0.53, 24.526], [10.02, 8.259, 22.764], [3.02, 8.261, 22.764], [8.363, 2.954, 16.808], [8.269, 7.148, 23.049], [4.683, 7.222, 18.228], [2.742, 6.639, 18.777], [4.769, 7.148, 23.05], [3.021, 4.484, 24.156], [1.796, 9.523, 19.697], [1.27, 5.779, 24.524], [5.672, 3.776, 16.64], [4.768, 2.902, 18.433], [8.685, 4.462, 20.382], [3.309, 3.894, 19.424], [2.851, 5.539, 20.44], [1.313, 1.822, 20.923], [8.271, 3.341, 24.581], [6.631, 6.436, 18.758], [10.017, 5.731, 22.569], [8.19, 1.79, 20.905], [8.27, 1.897, 23.056], [3.373, 8.796, 17.605], [1.269, 3.338, 24.584], [3.012, 0.482, 22.57], [3.331, 3.12, 16.882], [3.02, 5.733, 22.57], [10.015, 0.482, 22.571], [2.945, 0.43, 20.424], [4.769, 8.588, 24.577], [6.517, 0.482, 22.57], [6.356, 0.547, 20.47], [6.061, 3.834, 19.557], [1.267, 0.529, 24.528], [6.521, 5.732, 22.566], [6.522, 3.011, 22.767], [3.018, 9.735, 24.154], [0.698, 1.074, 13.29], [9.705, 8.464, 14.772], [1.079, 4.499, 12.916], [8.408, 8.085, 16.976], [8.447, 10.468, 15.944], [0.59, 4.635, 16.969], [3.909, 2.426, 13.801], [9.856, 3.657, 11.983], [8.4, 7.03, 13.558], [7.882, 5.42, 12.328], [6.555, 9.986, 14.392], [7.3, 3.772, 15.672], [1.544, 3.173, 18.152], [5.229, 0.168, 15.913], [7.964, 5.316, 15.224], [1.239, 10.298, 14.31], [6.448, 7.726, 14.545], [6.154, 1.268, 18.485], [0.138, 9.501, 17.141], [4.709, 6.658, 16.371], [8.416, 1.025, 17.864], [3.904, 7.584, 13.931], [1.203, 7.972, 14.127]]}, "structure_after_r2SCAN": {"cell_angstrom": [10.5, 10.5, 30.0], "elements": "O O O O O O O O O O Si O O Si O Si O Si Si Si O O Si O Si Si O O O O O O O O O Si Si Si Si O O O O Si Si Si Si O O O O O O Si O Si Si Si O Si Si O O O Si O O O O O O O Hf O O Hf O O O Hf Hf O Hf O Hf Hf Hf Hf O Hf O O Hf O O O Hf Hf Hf O O O O O O O O O O O O Hf Hf O Hf Hf O O O Hf O O Hf O O O O O Hf O O O O O O Hf O O Hf O O O O Hf Mo O Y O O O O O Y O Y Mo Y O O O O O O O Y O Y", "tags": "00000010100110011001011100111000000101111111001101010010101110101011111111121122221111221121212211222221111222121122121111112121212212212211222211111111111111111111111", "positions_angstrom": [[5.554, 1.892, 6.392], [6.562, 4.452, 5.884], [10.26, 9.547, 7.83], [0.335, 1.472, 8.949], [4.855, 10.169, 7.757], [3.696, 0.195, 5.416], [-0.051, 5.812, 14.272], [0.95, 10.071, 5.503], [2.535, 8.706, 11.868], [6.982, 8.707, 7.858], [5.445, 3.518, 6.687], [2.085, 6.331, 12.505], [4.688, 1.457, 11.31], [2.313, 3.588, 6.32], [0.058, 5.784, 8.095], [4.673, 6.4, 9.794], [9.635, 0.547, 12.452], [0.138, 5.9, 6.481], [1.889, 1.726, 8.552], [3.319, 7.348, 12.358], [4.656, 7.613, 8.662], [1.27, 7.237, 9.912], [4.978, 6.707, 14.769], [7.925, 3.881, 9.99], [2.177, 0.62, 5.876], [10.296, 10.442, 9.158], [2.139, 4.784, 14.86], [2.085, 1.347, 12.137], [0.034, 8.239, 12.12], [8.821, 9.131, 5.799], [3.919, 3.954, 6.229], [5.776, 3.847, 8.277], [0.394, 7.495, 6.131], [2.238, 0.575, 7.485], [6.264, 9.827, 5.616], [5.623, 0.108, 11.419], [7.304, 8.705, 6.244], [3.564, 2.141, 12.214], [0.448, 5.867, 9.651], [5.044, 5.184, 14.216], [8.958, 10.228, 10.055], [6.138, 5.796, 9.98], [4.404, 6.968, 11.271], [2.814, 3.92, 10.092], [7.601, 5.665, 6.327], [6.919, 4.729, 9.081], [8.423, 10.216, 11.621], [5.129, 9.86, 12.722], [7.612, 5.646, 7.949], [3.684, 5.13, 9.442], [9.173, 5.46, 5.88], [7.928, 8.972, 12.495], [2.057, 3.175, 7.868], [10.387, 9.056, 6.287], [0.991, 9.819, 10.102], [5.102, 0.3, 6.273], [0.842, 5.504, 15.66], [5.566, 8.991, 8.623], [1.323, 4.558, 10.162], [1.135, 8.467, 10.993], [9.202, 9.053, 16.106], [7.103, 7.134, 5.79], [0.555, 2.462, 14.192], [1.957, 2.213, 5.454], [8.766, 4.522, 11.266], [1.336, 4.87, 5.97], [5.67, 9.632, 10.1], [1.216, 7.01, 16.16], [3.186, 3.686, 11.695], [9.656, 5.774, 10.58], [2.821, 2.271, 9.78], [7.136, 0.718, 11.594], [3.867, 3.802, 15.124], [9.808, 7.194, 18.813], [7.947, 6.838, 20.719], [0.995, 6.918, 22.932], [4.474, 6.198, 20.498], [4.497, 1.566, 20.834], [7.994, 5.552, 24.408], [9.745, 4.253, 24.036], [4.497, 1.668, 22.935], [4.497, 5.549, 24.404], [9.786, 5.845, 20.291], [7.623, 9.74, 19.381], [9.676, 2.571, 20.377], [1.162, 8.108, 18.13], [6.243, 9.501, 24.034], [6.247, 4.256, 24.035], [3.143, 1.061, 18.447], [6.489, 5.196, 20.328], [6.243, 8.029, 22.642], [9.926, 1.874, 18.582], [0.994, 1.667, 22.936], [0.494, 4.233, 19.872], [0.993, 8.358, 24.457], [7.992, 0.3, 24.411], [4.477, 10.107, 17.573], [7.693, 7.871, 18.707], [9.742, 9.503, 24.035], [2.746, 2.778, 22.65], [9.745, 2.779, 22.648], [7.992, 8.358, 24.454], [4.498, 3.109, 24.461], [4.484, 9.673, 19.964], [1.045, 6.629, 20.89], [5.756, 8.597, 17.922], [7.0, 2.649, 14.248], [4.491, 0.299, 24.406], [9.745, 8.028, 22.645], [2.744, 8.03, 22.644], [8.154, 2.839, 16.78], [7.994, 6.917, 22.929], [4.444, 7.086, 18.172], [2.495, 6.471, 18.662], [4.494, 6.917, 22.93], [2.746, 4.253, 24.037], [1.552, 9.345, 19.618], [0.995, 5.548, 24.405], [5.474, 3.588, 16.517], [4.493, 2.736, 18.32], [8.401, 4.282, 20.282], [3.023, 3.716, 19.319], [2.588, 5.366, 20.32], [1.044, 1.63, 20.815], [7.995, 3.11, 24.461], [6.383, 6.291, 18.647], [9.742, 5.5, 22.449], [7.932, 1.59, 20.772], [7.995, 1.666, 22.936], [3.131, 8.636, 17.497], [0.994, 3.106, 24.464], [2.737, 0.251, 22.45], [3.085, 3.055, 16.784], [2.745, 5.502, 22.45], [9.74, 0.25, 22.451], [2.681, 0.283, 20.299], [4.494, 8.357, 24.458], [6.242, 0.251, 22.45], [6.089, 0.341, 20.352], [5.772, 3.695, 19.427], [0.992, 0.298, 24.409], [6.246, 5.501, 22.447], [6.247, 2.78, 22.647], [2.743, 9.504, 24.035], [0.679, 1.025, 13.26], [9.585, 8.419, 14.69], [1.014, 4.482, 12.8], [8.211, 8.015, 16.844], [8.285, 10.398, 15.86], [0.336, 4.528, 16.795], [3.824, 2.364, 13.778], [9.838, 3.519, 11.9], [8.267, 6.887, 13.602], [7.861, 5.29, 12.314], [6.437, 9.85, 14.378], [7.142, 3.672, 15.612], [1.262, 3.061, 18.003], [5.056, 0.062, 15.82], [7.792, 5.25, 15.244], [1.209, 10.272, 14.323], [6.304, 7.607, 14.542], [5.892, 1.108, 18.393], [-0.048, 9.403, 17.086], [4.508, 6.468, 16.315], [8.163, 0.888, 17.808], [3.793, 7.536, 13.917], [1.095, 7.966, 14.062]]}, "run_times": ["melt and quench of 2 cells with the learned potential PET-MAD, 64 runs (167 atoms): 3,238 to 5,527 s each on 4 vCPUs (AMD EPYC, Intel Xeon).", "r²SCAN relaxation, 128 runs (167 atoms): 131 to 953 s each on 16 vCPUs (AMD EPYC, Intel Xeon).", "HSE06 single point, 4 runs (167 atoms): 482 to 805 s each on 16 vCPUs (AMD EPYC, Intel Xeon)."]}